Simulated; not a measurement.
{"subject": "Diffusion of one Cr adatom on bare MgO(100)", "series": ["Adatoms on bare MgO(100), in which the adatom changes", "Cr adatoms on bare faces of compounds and semiconductors, in which the substrate changes"], "substrate": "The cell has Mg₄₈O₄₈ and one adatom, in 11.87 × 11.87 Å at 90°, and is 19.7 Å high. The slab was cut from the bulk crystal, with 3 planes, of which the lowest is held. Its back is bare. Its lattice constants are r²SCAN+rVV10's. The clean slab was relaxed in each semilocal method, also from one random shake, which found nothing lower by over 0.02 eV.", "method": {"r²SCAN+rVV10": "Plane-wave PAW in the DFT code, with a cutoff of 570 eV (the middle of a smooth one), 2 × 2 k-points shifted off Γ, Gaussian smearing of 0.01 eV extrapolated to zero, and a dipole correction. Spin is collinear, with a free moment. Each site and saddle is converged to 0.03 eV/Å on DFT's own forces, and each saddle's DFT curvature along its path is negative or nearly zero, unless a doubt says otherwise. Forces had an SCF tolerance of 1e-6 eV an atom, which is looser than the default. Each energy had the default, and the program's search for lower electronic states.", "rev-vdW-DF2": "Converged in the same way in the same cell, with a cutoff of 510 eV. Its points began at r²SCAN+rVV10's, and it had no search of its own for other sites or paths.", "PBEsol": "Converged in the same way in the same cell, with a cutoff of 510 eV. Its points began at r²SCAN+rVV10's, and it had no search of its own for other sites or paths.", "HSE06+D3(BJ)": "Single points on r²SCAN+rVV10's structures, at 510 eV, with the search for lower electronic states. D3 has its published weights, under which its coefficients can jump along a path, so the barriers are HSE06's without it. Only each route's highest saddle was repeated.", "search": "The learned potential PET-OMat-S v1.0.0, corrected to this case's 13 r²SCAN+rVV10 points, proposed the structures. From 6 unlike places it found 1 site and traced 1 path between sites. Exchange with the surface's atoms isn't covered. Every energy here is DFT's, but which sites a saddle joins, and the stability of each point in other directions, rest on that corrected potential. Routes that stop at a minimum beneath the surface weren't sought.", "left_out": "The energies have no zero-point or thermal part, and no spin–orbit coupling. The cell is neutral, and the surface has no defects but those named."}, "known_errors": ["Against 87 measured barriers on flat faces, mostly of metals, r²SCAN+rVV10's median error is 26% (0.08 eV), more often too high than too low, which misses our mark of 20%. Between cases that share an adatom or a substrate and differ by over 0.1 eV, it has the right order in 169 of 186 pairs, with a mean error of 47% of the mean difference. The measurements have errors too, and those of different laboratories sometimes differ severalfold. Only 9 of them aren't on metals (Ge(001), Si(001), TiO2(110), graphene), and there the median error is 31% (0.09 eV), or 26% in PBEsol.", "Against 26 measured adsorption energies of metal atoms, nearly all on metals, r²SCAN+rVV10's median error is 26% (0.53 eV; always guessing the measured median gives 15%), and it binds too strongly in 21. That misses our mark of 10%.", "A harder search from other starts, begun on another potential, was made for 19 random cases of this sort (4 slower ones, on the less symmetric faces above all, had not ended, and may do worse). It changed 1 of 18 barriers by over 0.03 eV (+0.12 eV), and 3 more had a value in only one of the searches. Rearranged structures are only met by chance, and it met one over 0.1 eV below the usual search's lowest in 4 of those cases. In one its lowest site was 0.1 eV (3%) lower.", "Thicker or wider slabs of this sort weren't tried with an adatom."], "meanings": "An adsorption energy is from the clean slab and the free atom, and is negative where the atom binds. A barrier for hopping is the highest saddle on the lowest route that was found from the adatom's lowest site to a copy of it, less that site's energy. A structure counts as rearranged, and not as a site, if an atom of the slab has left its place, or if the adatom lies over 2 Å below where it would touch the slab from above (by covalent radii).", "energies_eV": {"barrier for hopping, in the easiest direction": {"r²SCAN+rVV10": 0.221, "rev-vdW-DF2": 0.203, "PBEsol": 0.245, "HSE06": 0.205}, "adsorption energy": {"r²SCAN+rVV10": -0.697, "rev-vdW-DF2": -0.611, "PBEsol": -0.646, "HSE06+D3(BJ)": -0.782}}, "agreement_between_methods": ["The barrier for hopping spans 0.042 eV among these 4 methods, or 19% of their mean size.", "The adsorption energy spans 0.171 eV among these 4 methods, or 25% of their mean size.", "They agree on the sign of each energy that more than one of them gives."], "rates_per_second": {"about": "At 25, 100, 250 and 400 °C, for crossing one copy of that saddle from the site that its barrier counts from, by transition-state theory with no tunnelling or recrossing. Every method takes r²SCAN+rVV10's prefactors, which treat the adatom alone, on a held slab, as a quantum harmonic oscillator. The prefactors haven't been checked against measurements, and an error of 0.1 eV in a barrier changes a rate 49-fold at 25 °C and 5.6-fold at 400 °C.", "hopping, in the easiest direction": {"prefactor": "1.4e12, 1.4e12, 1.4e12, 1.4e12 (from vibrations of 1.3, 1.4 and 4.0 THz at the site, and 2.0 and 2.6 THz across the saddle)", "r²SCAN+rVV10": "2.6e8, 1.5e9, 1.1e10, 3.1e10", "rev-vdW-DF2": "5.3e8, 2.6e9, 1.6e10, 4.3e10", "PBEsol": "1.0e8, 7.0e8, 6.2e9, 2.1e10", "HSE06": "4.9e8, 2.4e9, 1.5e10, 4.1e10", "fastest_over_slowest": "5.1, 3.7, 2.5, 2.1"}}, "routes_in_r²SCAN+rVV10": {"barrier for hopping, in the easiest direction": "Routes of this height span the whole plane. On the corrected potential one of them has 1 move, of 3.0 Å, and advances by (-3.0, 0.0) Å."}, "sites_and_saddles_in_r²SCAN+rVV10": {"lowest site": {"nearest_neighbours_A": "1 O at 2.24, 4 Mg at 3.17", "height_over_the_clean_slab's_outermost_atom_A": 2.31, "most_displaced_atom_of_the_slab": "O, by 0.07 Å", "adatom's_Bader_charge_e": 0.01, "adatom's_Hirshfeld_moment_muB": 5.5, "cell's_moment_muB": 6.0, "highest_filled_and_lowest_empty_level_at_the_sampled_k_points_from_the_vacuum_eV": {"r²SCAN+rVV10": [-3.21, -2.01], "HSE06+D3(BJ)": [-3.58, -1.96]}, "atoms_around_the_adatom_A": "Cr 0.00 0.00 0.00; O 0.00 0.00 -2.24; Mg -1.51 1.51 -2.34; Mg 1.51 1.51 -2.34; Mg -1.51 -1.51 -2.34; Mg 1.51 -1.51 -2.34; O 0.00 2.96 -2.32; O -2.97 0.00 -2.32; O 2.97 0.00 -2.32; O 0.00 -2.97 -2.32"}, "saddle of the hop": {"energy_over_the_lowest_site_eV": 0.221, "nearest_neighbours_A": "1 O at 2.79, 1 O at 2.80, 2 Mg at 2.91", "height_over_the_clean_slab's_outermost_atom_A": 2.41, "most_displaced_atom_of_the_slab": "Mg, by 0.05 Å", "adatom's_Bader_charge_e": 0.01, "adatom's_Hirshfeld_moment_muB": 5.54, "cell's_moment_muB": 6.0, "highest_filled_and_lowest_empty_level_at_the_sampled_k_points_from_the_vacuum_eV": {"r²SCAN+rVV10": [-3.73, -1.77], "HSE06+D3(BJ)": [-3.97, -1.73]}, "adatom's_rough_share_of_the_motion_along_the_path": 0.98, "atoms_around_the_adatom_A": "Cr 0.00 0.00 0.00; O -1.47 0.00 -2.38; O 1.47 0.00 -2.38; Mg 0.00 -1.52 -2.47; Mg 0.00 1.52 -2.47; O -1.48 2.97 -2.43; O -1.48 -2.97 -2.43; O 1.49 -2.97 -2.43; O 1.49 2.97 -2.43; Mg -2.97 1.49 -2.44; Mg -2.97 -1.49 -2.44; Mg 2.97 1.49 -2.44; Mg 2.97 -1.49 -2.44"}}, "clean_surface": {"band_edges_on_a_Γ_centred_2x2_mesh_from_the_vacuum_eV": {"r²SCAN+rVV10": [-5.46, -1.36], "HSE06+D3(BJ)": [-6.11, -1.22]}, "the_same_at_the_k_points_of_the_adatom's_runs,_which_can_miss_the_edges": {"r²SCAN+rVV10": [-5.54, -1.15], "HSE06+D3(BJ)": [-6.19, -1.01]}}, "free_atom": {"moment_muB": {"r²SCAN+rVV10": 6.0, "rev-vdW-DF2": 6.0, "PBEsol": 6.0, "HSE06+D3(BJ)": 6.0}}, "run_times": ["r²SCAN+rVV10 relaxation of a clean slab (96 atoms): 101 s on 16 vCPUs (AMD EPYC).", "search for sites and paths on the learned potential PET-OMat-S v1.0.0 (97 atoms): 35 s on 8 vCPUs (Intel Xeon).", "r²SCAN+rVV10 single points that steer the search in the DFT code, 4 runs (97 atoms): 19 to 24 s each on one H100.", "search for sites and paths on the learned potential PET-OMat-S v1.0.0, corrected to the DFT points so far, 3 runs (97 atoms): 76 to 152 s each on 8 vCPUs (Intel Xeon).", "r²SCAN+rVV10 points that settle a minimum, and its search for lower states, in the DFT code (97 atoms): 39 s on one H100.", "r²SCAN+rVV10 points that settle a saddle, and its search for lower states, in the DFT code (97 atoms): 40 s on one H100.", "r²SCAN+rVV10 single point of a clean slab, with the search for lower states, in the DFT code (96 atoms): 78 s on 16 vCPUs (AMD EPYC).", "r²SCAN+rVV10 states of a free atom in the DFT code (1 atoms): 37 s on 8 vCPUs (AMD EPYC).", "r²SCAN+rVV10 single point of a clean slab, for its band edges, in the DFT code (96 atoms): 11 s on one H200.", "r²SCAN+rVV10 single points for the adatom's vibrations in the DFT code, 2 runs (97 atoms): 26 to 28 s each on one H100.", "rev-vdW-DF2 relaxation of a clean slab, 2 runs (96 atoms): 23 to 86 s each on 16 vCPUs (AMD EPYC).", "rev-vdW-DF2 single point of a clean slab, with the search for lower states, in the DFT code (96 atoms): 56 s on 16 vCPUs (AMD EPYC).", "rev-vdW-DF2 states of a free atom in the DFT code (1 atoms): 26 s on 8 vCPUs (AMD EPYC).", "rev-vdW-DF2 points that settle a minimum, and its search for lower states, in the DFT code (97 atoms): 31 s on one H100.", "rev-vdW-DF2 points that settle a saddle, and its search for lower states, in the DFT code (97 atoms): 53 s on one H100.", "PBEsol relaxation of a clean slab, 2 runs (96 atoms): 11 to 59 s each on 16 vCPUs (AMD EPYC).", "PBEsol single point of a clean slab, with the search for lower states, in the DFT code (96 atoms): 64 s on 16 vCPUs (AMD EPYC).", "PBEsol states of a free atom in the DFT code (1 atoms): 13 s on 8 vCPUs (AMD EPYC).", "PBEsol points that settle a minimum, and its search for lower states, in the DFT code (97 atoms): 28 s on one H100.", "PBEsol points that settle a saddle, and its search for lower states, in the DFT code (97 atoms): 35 s on one H100.", "HSE06+D3(BJ) single point of a clean slab, with the search for lower states, in the DFT code (96 atoms): 37 s on one H200.", "HSE06+D3(BJ) states of a free atom in the DFT code (1 atoms): 27 s on 8 vCPUs (AMD EPYC).", "HSE06+D3(BJ) single point of a clean slab, for its band edges, in the DFT code (96 atoms): 11 s on one H200.", "HSE06+D3(BJ) single points, with the search for lower states, in the DFT code (97 atoms): 87 s on one H100."]}